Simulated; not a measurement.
{"formula": "Ag2HgSnTeSe3", "space_group": "Cm", "property": "surface energy and work function", "of": {"face": "(1 1 0)", "terminations": ["half a plane of Te, with Ag at 0.65 Å beneath it as cut", "half a plane of Te, with Hg at 0.61 Å beneath it as cut"]}, "method": {"name": "r²SCAN+rVV10 on a slab", "program": "dft", "known_error": "In our r²SCAN tests, work functions were 0.2 eV too low on average and up to 0.7 (37 faces of 16 crystals), and five elements' mean surface energies within 21% of measurement; compounds' are untested."}, "notes": ["The surface stress is rough: in our test on one face of a metal, it went from 0.8 to 1.9 N/m with the mesh and the thickness.", "The cut leaves half of one plane on each side, and a face that ends in a whole plane can have very different values.", "The slab's two sides differ, so its energy and stress are their means, and any pair of numbers is in the order of the terminations.", "The slab is bare and stoichiometric. A learned potential (PET-OMat) chose its cut and starting positions, from which r²SCAN+rVV10 relaxed it, with its middle held. A reconstruction may have been missed, and no other thickness was tried.", "The values leave out spin–orbit coupling.", "The remaining notes are on the crystal's structure and ground state.", "r²SCAN+rVV10 puts Cu's and Ag's filled d levels too high, so such a compound's gap is typically 0.6 to 1.1 eV too narrow, and can close."], "caution": "Some of these results are doubtful; see the notes after them.", "structure": {"cell": {"a": 8.707, "b": 8.533, "c": 7.527, "beta": 124.39}, "sites": [["Ag", "4b", 0, 0.227, 0], ["Hg", "2a", 0.4573, 0, 0.4825], ["Sn", "2a", 0.9608, 0, 0.482], ["Te", "2a", 0.3457, 0, 0.7621], ["Se", "2a", 0.8391, 0, 0.7203], ["Se", "4b", 0.3599, 0.2592, 0.2341]], "relaxed_in": "r²SCAN+rVV10", "starting_structure": "a calculated one from the Open Quantum Materials Database", "slab": {"atoms": 48, "thickness_A": 16.5, "surface_cell": {"a": 7.53, "b": 11.46, "gamma": 103.2}}}, "values": {"mean_surface_energy_J_per_m2": 0.47, "work_function_eV": null, "mean_tensile_surface_stress_averaged_over_directions_N_per_m": 0.3, "outer_atoms_move_out_from_slab_middle_A": [{"Te": 0.24}, {"Te": 0.12}]}, "ground_state": {"method": "r²SCAN+rVV10", "program": "dft", "energy_above_hull_meV_per_atom": 33, "magnetic_order": "none"}, "notes_on_the_results": {"notes": ["The crystal has next to no gap, but the slab has one of 0.36 eV, and its Fermi level is taken at the middle of that. So its levels are unreliable, and aren't given as values.", "Relaxing moves Hg atoms by up to 1.5 Å, so the values are of a face that has rearranged, and may no longer end as it was cut.", "The cut breaks 2.4 Ag–Se (2.60 Å), 2.4 Ag–Te (2.78 Å), 2.4 Hg–Se (2.70 Å), 1.2 Hg–Te (2.77 Å) and 1.2 Sn–Te (2.77 Å) bonds per nm², for the two new faces together.", "Another cut of this face gives 0.36 J/m², as the mean of its two sides."]}, "run_times": {"this_property": ["The learned potential PET-OMat, first guess at the structure, which DFT may not use (8 atoms): 6 s on 4 vCPUs (AMD EPYC).", "The learned potential PET-OMat, screening and relaxations of candidate slabs, 3 runs (at most 112 atoms): from 47 s (1 face) to 3.9 min (14 faces) on 16 vCPUs, summing to 5.5 min.", "r²SCAN+rVV10 relaxation in a fixed cell, 4 runs (cell with vacuum): from 1.9 min (24 atoms, 36 k-points, 6 steps) to 5.1 min (48 atoms, 20 k-points, 8 steps) on 16 vCPUs (AMD EPYC), summing to 17 min.", "r²SCAN+rVV10 single point, 7 runs: from 43 s (8 atoms, 891 k-points) to 3.6 min (48 atoms, 40 k-points, cell with vacuum) on 16 vCPUs (AMD EPYC), summing to 17 min.", "r²SCAN+rVV10 single point with band energies, 3 runs (cell with vacuum): from 2.6 min (24 atoms, 81 k-points, bands at 20 k-points) to 4.3 min (48 atoms, 40 k-points, bands at 17 k-points) on 16 vCPUs (AMD EPYC), summing to 11 min.", "Together these used 13 vCPU-hours.", "These runs were for 4 cuts of its faces together."]}}